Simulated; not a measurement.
{"formula": "Sc6In3Al", "space_group": "P2_1/m", "property": "altermagnetism and spin splitting", "method": {"name": "r²SCAN", "program": "dft", "known_error": "Its classing of a given order agreed with a second analysis for all 137 antiferromagnets in our tests, so it is as sure as the calculated order and structure."}, "notes": ["The remaining notes are on the crystal's structure and ground state.", "r²SCAN can give a metal moments that are too large, or that the real one lacks, and can choose the wrong order."], "values": {"is_altermagnet": false, "largest_spin_moment_within_a_sphere_μB": 0.5}, "structure": {"cell": {"a": 8.638, "b": 4.994, "c": 10.799, "beta": 107.89}, "sites": [["Sc", "2e", 0.044, 0.25, 0.4159], ["Sc", "2e", 0.2627, 0.25, 0.0061], ["Sc", "2e", 0.3616, 0.25, 0.3242], ["Sc", "2e", 0.4135, 0.25, 0.6224], ["Sc", "2e", 0.6504, 0.25, 0.1938], ["Sc", "2e", 0.8327, 0.25, 0.8208], ["In", "2e", 0.1269, 0.25, 0.7163], ["In", "2e", 0.7224, 0.25, 0.524], ["In", "2e", 0.9702, 0.25, 0.1159], ["Al", "2e", 0.5441, 0.25, 0.9008]], "relaxed_in": "r²SCAN", "starting_structure": "a calculated one from the Alexandria database"}, "ground_state": {"method": "r²SCAN", "program": "dft", "energy_above_hull_meV_per_atom": 56, "magnetic_order": "antiferromagnetic"}, "notes_on_the_results": {"notes": ["In the calculated order, spins are parallel out to 7.56 Å, and opposed in 1/3 of the Sc3–Sc4 pairs at 7.72 Å and in none of the Sc1–Sc1 pairs at 7.80 Å. That leaves out the Sc atoms with smaller moments. An element's sites are numbered as they come in the structure. The real crystal's pattern can be another.", "It isn't an altermagnet, since a translation takes one spin's atoms to the other's, which makes the two spins' bands the same at every k-point. None of the orders that were searched is one."]}}